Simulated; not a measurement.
{"formula": "Hf2CuAs", "space_group": "P2_1/m", "property": "relaxed structure and formation energy", "method": {"name": "r²SCAN", "program": "dft", "known_error": "On compounds other than oxides and halides in our tests, it missed measured formation enthalpies by 0.06 eV per atom and volumes by 1.6% on average. Its competing phases and elements may have used any of our builds. Put on one zero, their energies agreed within 0.13 meV per atom in nine of ten, but about one magnetic run in fifty ended in another state."}, "notes": ["A learned potential took the relaxation's first steps, and DFT finished it. No distortion of lower symmetry was looked for, except any that an order of spins or orbitals brings, so the crystal may be unstable against one.", "The values with spin–orbit coupling rest on a further run, with no atom moved. All the others leave it out.", "The hull is built from a list of measured and predicted phases of these elements, in the same method. Most of those were relaxed by a learned potential and then loosely by DFT, which in a few left the potential's cell as it was.", "In our tests the cohesive energies of 22 transition metals missed by 0.4 eV per atom on average, and a compound carries its elements' errors in proportion.", "The states at the Fermi level are averaged over about 0.1 eV.", "A label such as Hf1 counts that element's sites, in the structure's order.", "The formation energy is relative to hcp Hf, fcc Cu and black As (not its usual form).", "Our list of phases has no other structure of this formula, so none was compared."], "structure": {"cell": {"a": 5.305, "b": 3.677, "c": 7.597, "beta": 110.33}, "sites": [["Hf", "2e", 0.2155, 0.25, 0.4239], ["Hf", "2e", 0.7282, 0.25, 0.9291], ["Cu", "2e", 0.1329, 0.25, 0.7898], ["As", "2e", 0.6331, 0.25, 0.2904]], "relaxed_in": "r²SCAN", "before_relaxation": {"source": "a calculated one from the Alexandria database", "space_group": "P2_1/m", "cell": {"a": 5.336, "b": 3.707, "c": 7.625, "beta": 110.47}, "sites": [["Hf", "2e", 0.2174, 0.25, 0.4253], ["Hf", "2e", 0.7273, 0.25, 0.928], ["Cu", "2e", 0.1307, 0.25, 0.79], ["As", "2e", 0.6319, 0.25, 0.2903]]}}, "values": {"formation_energy_eV_per_atom": -0.7, "energy_above_hull_meV_per_atom": 9, "cohesive_energy_eV_per_atom": 5.57, "band_gap_eV": 0.0, "states_at_fermi_level_per_eV_per_atom": 0.52, "unenhanced_sommerfeld_coefficient_mJ_per_K2_per_mol_of_atoms": 1.22, "density_g_per_cm3": 11.84, "volume_Å3_per_atom": 17.37, "magnetic_order": "none", "formation_energy_with_spin_orbit_eV_per_atom": -0.7, "band_gap_with_spin_orbit_eV": 0.0, "states_at_fermi_level_with_spin_orbit_per_eV_per_atom": 0.52, "dimensions_of_bonding": 3, "is_polar": false, "nearest_neighbours_Å": {"Cu–As": 2.41, "Hf–Cu": 2.7}, "neighbours": {"Hf1": "3 Cu (2 at 2.71 and 1 at 2.96 Å), 4 As (3 at 2.74 and 1 at 2.90 Å) and 10 Hf at 3.35 to 3.86 Å", "Hf2": "4 Cu (1 at 2.70, 2 at 2.72 and 1 at 2.96 Å), 3 As (2 at 2.76 and 1 at 2.96 Å) and 10 Hf at 3.27 to 3.86 Å", "Cu": "2 As at 2.41 Å (99° apart) and 7 Hf at 2.70 to 2.96 Å", "As": "2 Cu at 2.41 Å (99° apart) and 7 Hf at 2.74 to 2.96 Å"}, "shortest_distances_of_other_pairs_Å": {"Cu–Cu": 3.68}, "lowest_mixture_of_other_formulas": [{"formula": "Hf3As2", "space_group": "Pnma", "share_of_atoms": 0.357, "formation_energy_eV_per_atom": -1.02, "structure_is_from": "the Materials Project"}, {"formula": "Hf2As", "space_group": "Pnnm", "share_of_atoms": 0.321, "formation_energy_eV_per_atom": -0.904, "structure_is_from": "the Materials Project"}, {"formula": "Hf2Cu7", "space_group": "C2/m", "share_of_atoms": 0.321, "formation_energy_eV_per_atom": -0.168, "structure_is_by_analogy": true}], "energy_above_that_mixture_meV_per_atom": 9}, "notes_on_the_results": {"notes": ["Through its 4 As, Hf1 shares edges with 5 Hf, and corners with 14 Hf (Hf–As–Hf 75 to 151°). Through its 3 As, Hf2 shares edges with 3 Hf, and corners with 12 Hf (Hf–As–Hf 75 to 151°). That count leaves out Cu.", "The relaxed crystal is itself among the listed phases, one from Alexandria.", "No lower state came from starting with parallel or opposed spins."]}, "run_times": {"relaxation_and_ground_state": ["The learned potential PET-MAD, first guess at the structure, which DFT may not use (8 atoms): 9 s on 4 vCPUs (Intel Xeon).", "r²SCAN single point, 13 runs: from 9 s (8 atoms, 240 k-points, light settings) to 37 s (16 atoms, 120 k-points, spin-polarised, light settings) on 4 vCPUs, summing to 5.0 min.", "r²SCAN relaxation (8 atoms, 270 k-points, 6 steps): 63 s on 4 vCPUs (Intel Xeon Platinum 8259CL).", "r²SCAN single point with band energies (8 atoms, 320 k-points, bands at 416 k-points): 16 s on 16 vCPUs (AMD EPYC).", "r²SCAN single point with density of states (8 atoms, 150 k-points, 1,200-point k-mesh for the density of states): 14 s on 4 vCPUs (AMD EPYC 9R45).", "r²SCAN+SOC single point with density of states (8 atoms, 150 k-points, 1,200-point k-mesh for the density of states): 36 s on 16 vCPUs (AMD EPYC).", "Together these used 40 vCPU-minutes."]}}